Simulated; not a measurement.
{"series": "F on the dangling bonds in a stack of HfO₂ on Si(001)", "what_changes": "the site", "about": "These values are gathered from the members' own records, and the series may have further members that aren't given here. A pair of members is compared in the methods that have both. The methods disagree on it if two put it in opposite orders, each by more than any stated margin, and it's otherwise too close to tell if one is within that margin. Signs are counted likewise. A percentage is null where the mean size is within the margin. Agreement between methods doesn't show that they're right.", "quantities": [{"quantity": "the binding energy against the free atoms or radicals, in eV, with the Fermi level at mid-gap in Si", "methods_and_checks": ["Plane-wave PAW DFT, with waves that fade out about a cutoff of 510 eV and end at 561, the one k-point (¼, ¼, ¼) and 0.01 eV of Gaussian smearing. The meta-GGA r²SCAN and the screened hybrid HSE06 each relaxed all the atoms, at a fixed lattice. The learned potential PET-MAD proposed the forms. Each defect is in its lowest held charge, and a group such as OH is whole unless a note says otherwise. A layer's band edges are calculated apart, in the same functional on a k-mesh, and lined up by the potential at its inner atoms. They are the bulk material's, and lack a thin layer's confinement, though a monolayer's are those of the lone sheet. A crystal's have r²SCAN's shift from spin–orbit coupling, which nothing else has, and a glass's lie in the tails of its bands. Against 10 measured activation energies of H₂'s reaction with dangling bonds and of the H's loss, with zero-point terms, HSE06 was 0.35 eV off on average (16% of their size). That missed our marks, but beat predicting no change between like cases. The others' mean misses were: HISS 0.36 eV (17%), r²SCAN 0.39 eV (18%). At the Si and Ge of a channel, its barriers counted from H₂ in the gas were on average 0.33 eV too low (21%), and its energies to free an H atom 0.48 eV too high (18%). Some of the measured barriers count from H₂ dissolved in the oxide, which could move that first error by 0.1 eV (6%) either way. Those are all in Si, SiGe, SiC or SiO₂, and no other material's, passivant's or step's energy was checked. r²SCAN's anharmonic X–H stretches were on average 2.6% from 12 measured ones, some of them on free surfaces. That failed our check, as it did no better between like cases than predicting no change. Against 10 measured levels of dangling bonds at Si and SiC under SiO₂, HSE06 was 0.58 eV off on average (28% of the gap). That failed our check, as it did no better between like cases than predicting no change. On Si its +1/0 levels were on average 0.31 eV too low (28%), and its 0/−1 levels 0.13 eV too high (12%). On SiC those of a C adatom over a second-layer C, which may not be the measured centre, were 2.01 eV too high (62%). Against 46 measured levels of main-group defects in bulk crystals, placed in the middle of such stacks' channels, HSE06 gave a value for 43, and was 0.13 eV off on average (7% of the gap). That missed our marks, but beat predicting no change between like cases. Against 24 measured levels of transition metals placed likewise, HSE06 was 0.18 eV off on average (13% of the gap). That passed our check. Against 9 measured levels in insulators, which are less surely assigned, HSE06 gave a value for 7, and was 0.54 eV off on average (8% of the insulator's calculated gap), mostly too low. That missed our marks, but beat predicting no change between like cases. Against 36 measured valence offsets at insulators, HSE06 was 0.73 eV off on average (36% of their size), mostly too low. That missed our marks, but beat predicting no change between like cases. HSE06's isotropic hyperfine couplings were a median of 22% from 9 measured ones. That missed our marks, but beat predicting no change between like cases. For HfO₂ on Si(001), the HSE06 barrier for holes from Si into amorphous HfO₂, as a mean over its interfaces, is 0.20 eV (8%) under the median of 6 laboratories' measurements, which span 0.6 eV. For HfO₂ on Si(001), the HSE06 barrier for electrons from the valence edge of Si into amorphous HfO₂, as a mean over its interfaces, is 0.07 eV (2%) under one laboratory's measurement. "], "members": [{"member": "a dangling bond on Si, backed by three Si, at H111, 0.6 Å into the Si from interface 1, the upper (001) face of Si under HfO₂", "note": "The stack was built round an H atom at this site, so a larger passivant may have less room than one that was there as the insulator grew. Bare: In r²SCAN charge +1 lies 0.39 eV lower, by its relaxation alone, once the defect has moved to a site nearby, which isn't counted here.", "HSE06": 5.33, "HISS": 5.44, "r²SCAN": 5.46}, {"member": "a dangling bond on Si, backed by three Si, at H124, 0.7 Å into the Si from interface 2, the lower (001) face of Si under HfO₂", "note": "At mid-gap HSE06 has the charge −1 when bare, and 0 with the passivant. The stack was built round an H atom at this site, so a larger passivant may have less room than one that was there as the insulator grew. In HSE06 the passivant isn't only a cap, as it also bonds to other atoms: in charge 0, Hf169. Such a charge's energies aren't those of one bond.", "HSE06": 5.51, "HISS": 5.81, "r²SCAN": 5.64}, {"member": "a dangling bond on Si, backed by two Si and one O, at H113, 0.5 Å into the Si from interface 1, the upper (001) face of Si under HfO₂", "note": "The stack was built round an H atom at this site, so a larger passivant may have less room than one that was there as the insulator grew.", "HSE06": 6.09, "HISS": 6.22, "r²SCAN": 6.25}, {"member": "a dangling bond on Si, backed by two Si and one O, at H122, 0.6 Å into the Si from interface 2, the lower (001) face of Si under HfO₂", "note": "The stack was built round an H atom at this site, so a larger passivant may have less room than one that was there as the insulator grew.", "HSE06": 6.16, "HISS": 6.29, "r²SCAN": 6.32}], "agreement": {"margin": 0.05, "all methods": {"on_each_member's_sign": {"agree": 4, "disagree": 0}, "on_each_pair's_order": {"agree": 6, "disagree": 0}}, "HISS against HSE06": {"on_each_member's_sign": {"agree": 4, "disagree": 0}, "on_each_pair's_order": {"agree": 6, "disagree": 0}, "mean_difference": 0.167, "mean_absolute_difference_as_percent_of_the_mean_size": 2.9, "mean_absolute_difference_in_changes_between_members_as_percent_of_their_mean_size": 18.6}, "r²SCAN against HSE06": {"on_each_member's_sign": {"agree": 4, "disagree": 0}, "on_each_pair's_order": {"agree": 6, "disagree": 0}, "mean_difference": 0.145, "mean_absolute_difference_as_percent_of_the_mean_size": 2.5, "mean_absolute_difference_in_changes_between_members_as_percent_of_their_mean_size": 3.9}}}, {"quantity": "the energy that passivation takes up, in eV, with atoms exchanged with their elements and the Fermi level at mid-gap in Si", "methods_and_checks": ["Plane-wave PAW DFT, with waves that fade out about a cutoff of 510 eV and end at 561, the one k-point (¼, ¼, ¼) and 0.01 eV of Gaussian smearing. The meta-GGA r²SCAN and the screened hybrid HSE06 each relaxed all the atoms, at a fixed lattice. The learned potential PET-MAD proposed the forms. Each defect is in its lowest held charge, and a group such as OH is whole unless a note says otherwise. A layer's band edges are calculated apart, in the same functional on a k-mesh, and lined up by the potential at its inner atoms. They are the bulk material's, and lack a thin layer's confinement, though a monolayer's are those of the lone sheet. A crystal's have r²SCAN's shift from spin–orbit coupling, which nothing else has, and a glass's lie in the tails of its bands. Against 10 measured activation energies of H₂'s reaction with dangling bonds and of the H's loss, with zero-point terms, HSE06 was 0.35 eV off on average (16% of their size). That missed our marks, but beat predicting no change between like cases. The others' mean misses were: HISS 0.36 eV (17%), r²SCAN 0.39 eV (18%). At the Si and Ge of a channel, its barriers counted from H₂ in the gas were on average 0.33 eV too low (21%), and its energies to free an H atom 0.48 eV too high (18%). Some of the measured barriers count from H₂ dissolved in the oxide, which could move that first error by 0.1 eV (6%) either way. Those are all in Si, SiGe, SiC or SiO₂, and no other material's, passivant's or step's energy was checked. r²SCAN's anharmonic X–H stretches were on average 2.6% from 12 measured ones, some of them on free surfaces. That failed our check, as it did no better between like cases than predicting no change. Against 10 measured levels of dangling bonds at Si and SiC under SiO₂, HSE06 was 0.58 eV off on average (28% of the gap). That failed our check, as it did no better between like cases than predicting no change. On Si its +1/0 levels were on average 0.31 eV too low (28%), and its 0/−1 levels 0.13 eV too high (12%). On SiC those of a C adatom over a second-layer C, which may not be the measured centre, were 2.01 eV too high (62%). Against 46 measured levels of main-group defects in bulk crystals, placed in the middle of such stacks' channels, HSE06 gave a value for 43, and was 0.13 eV off on average (7% of the gap). That missed our marks, but beat predicting no change between like cases. Against 24 measured levels of transition metals placed likewise, HSE06 was 0.18 eV off on average (13% of the gap). That passed our check. Against 9 measured levels in insulators, which are less surely assigned, HSE06 gave a value for 7, and was 0.54 eV off on average (8% of the insulator's calculated gap), mostly too low. That missed our marks, but beat predicting no change between like cases. Against 36 measured valence offsets at insulators, HSE06 was 0.73 eV off on average (36% of their size), mostly too low. That missed our marks, but beat predicting no change between like cases. HSE06's isotropic hyperfine couplings were a median of 22% from 9 measured ones. That missed our marks, but beat predicting no change between like cases. For HfO₂ on Si(001), the HSE06 barrier for holes from Si into amorphous HfO₂, as a mean over its interfaces, is 0.20 eV (8%) under the median of 6 laboratories' measurements, which span 0.6 eV. For HfO₂ on Si(001), the HSE06 barrier for electrons from the valence edge of Si into amorphous HfO₂, as a mean over its interfaces, is 0.07 eV (2%) under one laboratory's measurement. "], "members": [{"member": "a dangling bond on Si, backed by three Si, at H111, 0.6 Å into the Si from interface 1, the upper (001) face of Si under HfO₂", "note": "The stack was built round an H atom at this site, so a larger passivant may have less room than one that was there as the insulator grew. Bare: In r²SCAN charge +1 lies 0.39 eV lower, by its relaxation alone, once the defect has moved to a site nearby, which isn't counted here.", "HSE06": -4.55, "HISS": -4.79, "r²SCAN": -4.61}, {"member": "a dangling bond on Si, backed by three Si, at H124, 0.7 Å into the Si from interface 2, the lower (001) face of Si under HfO₂", "note": "At mid-gap HSE06 has the charge −1 when bare, and 0 with the passivant. The stack was built round an H atom at this site, so a larger passivant may have less room than one that was there as the insulator grew. In HSE06 the passivant isn't only a cap, as it also bonds to other atoms: in charge 0, Hf169. Such a charge's energies aren't those of one bond.", "HSE06": -4.74, "HISS": -5.16, "r²SCAN": -4.78}, {"member": "a dangling bond on Si, backed by two Si and one O, at H113, 0.5 Å into the Si from interface 1, the upper (001) face of Si under HfO₂", "note": "The stack was built round an H atom at this site, so a larger passivant may have less room than one that was there as the insulator grew.", "HSE06": -5.31, "HISS": -5.57, "r²SCAN": -5.39}, {"member": "a dangling bond on Si, backed by two Si and one O, at H122, 0.6 Å into the Si from interface 2, the lower (001) face of Si under HfO₂", "note": "The stack was built round an H atom at this site, so a larger passivant may have less room than one that was there as the insulator grew.", "HSE06": -5.38, "HISS": -5.65, "r²SCAN": -5.47}], "agreement": {"margin": 0.05, "all methods": {"on_each_member's_sign": {"agree": 4, "disagree": 0}, "on_each_pair's_order": {"agree": 6, "disagree": 0}}, "HISS against HSE06": {"on_each_member's_sign": {"agree": 4, "disagree": 0}, "on_each_pair's_order": {"agree": 6, "disagree": 0}, "mean_difference": -0.298, "mean_absolute_difference_as_percent_of_the_mean_size": 6.0, "mean_absolute_difference_in_changes_between_members_as_percent_of_their_mean_size": 18.0}, "r²SCAN against HSE06": {"on_each_member's_sign": {"agree": 4, "disagree": 0}, "on_each_pair's_order": {"agree": 6, "disagree": 0}, "mean_difference": -0.0675, "mean_absolute_difference_as_percent_of_the_mean_size": 1.4, "mean_absolute_difference_in_changes_between_members_as_percent_of_their_mean_size": 5.6}}}]}